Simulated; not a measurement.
{"formula": "C10H14N2O4S", "space_group": "P-1", "property": "band gap under pressure", "method": {"name": "r²SCAN+rVV10, from cells of slightly less and more volume with the shape and atoms relaxed, at 0 K", "program": "dft", "known_error": "In our tests of r²SCAN on nine mostly stiff crystals without moments, the gap's dE/d ln V was on average 1.0 eV from the measured one and its dE/dP 7 meV per GPa, though a soft crystal's error per GPa can be many times that."}, "notes": ["Its molecules, chains or layers are only weakly bound to one another, so the modulus, and any slope per GPa, is rough.", "The remaining notes are on the crystal's structure and ground state.", "In a crystal of molecules, the gap in r²SCAN+rVV10 was typically 35 to 45% narrower than by G₀W₀ in our tests."], "caution": "Some of these results are doubtful; see the notes after them.", "values": {"gap_slope_with_pressure_meV_per_GPa": -81.6, "gap_slope_with_log_volume_eV": 0.7, "least_direct_gap_slope_with_log_volume_eV": 0.3, "hydrostatic_bulk_modulus_GPa": 8.6}, "structure": {"cell": {"a": 6.759, "b": 9.152, "c": 10.429, "alpha": 71.15, "beta": 77.8, "gamma": 78.07}, "sites": [["C", "2i", 0.0134, 0.3495, 0.294], ["C", "2i", 0.0145, 0.6659, 0.3111], ["C", "2i", 0.1663, 0.8669, 0.6546], ["C", "2i", 0.2057, 0.5532, 0.2832], ["C", "2i", 0.2198, 0.193, 0.0157], ["C", "2i", 0.2932, 0.5888, 0.132], ["C", "2i", 0.3515, 0.0506, 0.6254], ["C", "2i", 0.3646, 0.5503, 0.3675], ["C", "2i", 0.4358, 0.9392, 0.7308], ["C", "2i", 0.4057, 0.0517, 0.1983], ["H", "2i", 0.045, 0.3628, 0.5794], ["H", "2i", 0.0636, 0.1345, 0.4475], ["H", "2i", 0.1049, 0.334, 0.7446], ["H", "2i", 0.0568, 0.7826, 0.2786], ["H", "2i", 0.085, 0.1416, 0.0753], ["H", "2i", 0.1836, 0.5829, 0.0716], ["H", "2i", 0.1784, 0.3157, 0.9626], ["H", "2i", 0.2972, 0.1286, 0.9429], ["H", "2i", 0.3021, 0.5196, 0.4766], ["H", "2i", 0.332, 0.7069, 0.0971], ["H", "2i", 0.4327, 0.5084, 0.115], ["H", "2i", 0.397, 0.1649, 0.5758], ["H", "2i", 0.4087, 0.6663, 0.3365], ["H", "2i", 0.5, 0.4662, 0.3506], ["O", "2i", 0.0828, 0.5712, 0.7978], ["O", "2i", 0.1593, 0.389, 0.3378], ["O", "2i", 0.3273, 0.9366, 0.2181], ["O", "2i", 0.3586, 0.1892, 0.1043], ["N", "2i", 0.0208, 0.8001, 0.631], ["N", "2i", 0.2003, 0.0101, 0.5821], ["S", "2i", 0.3194, 0.7734, 0.7793]], "relaxed_in": "r²SCAN+rVV10", "starting_structure": "a measured one from the Crystallography Open Database"}, "ground_state": {"method": "r²SCAN+rVV10", "program": "dft", "energy_above_hull_meV_per_atom": 182, "band_gap_eV": 3.33, "magnetic_order": "none"}, "notes_on_the_results": {"notes": ["With 2% less and more volume (steps of 0.02 in ln V), and the shape and atoms relaxed, the pressure changes by +0.18 and −0.16 GPa, which is a bulk modulus of 8.6 GPa. Each 1% of volume changes a by 0.88%, b by −0.10% and c by 0.14%, and the angles too.", "The r²SCAN+rVV10 gap changes by −11 meV when squeezed and by +17 meV when stretched, so dE/d ln V is 0.70 eV and dE/dP is −81.6 meV per GPa.", "The least direct gap changes by −3 meV when squeezed and by +9 meV when stretched, so its dE/d ln V is 0.30 eV and its dE/dP is −34.6 meV per GPa. The two sides differ, so that slope is rough.", "A slope of under 1 eV in the volume is within the method's error, so even its sign is unsure.", "The remaining notes are on the crystal's structure and ground state.", "Its volume ends 8% smaller than in the measured structure from which it began. The calculation leaves out thermal and zero-point expansion."]}, "run_times": {"this_property": ["r²SCAN+rVV10 relaxation in a fixed cell, 11 runs (62 atoms, 72 k-points): from 41 s (1 step) to 3.1 min (9 steps) on 16 vCPUs (Intel Xeon), summing to 23 min.", "r²SCAN+rVV10 single point with band energies, 3 runs (62 atoms, 18 k-points, bands at 82 k-points): 31 to 35 s each on 16 vCPUs (Intel Xeon), summing to 98 s.", "Together these used 6.5 vCPU-hours."]}}